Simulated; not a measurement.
{"material": "AuSe", "space_group": "C2/m (12)", "method": "Plane-wave PAW DFT in our DFT code, on a perfect, fully ordered crystal, which may really be disordered, or stable only at another pressure or temperature. The main method, r²SCAN, relaxed it at 0 K within its space group, and searched its primitive cell for a lower electronic or magnetic state. Its Fermi surface is in r²SCAN, PBEsol, LAK (the meta-GGA of Lebeda, Aschebrock and Kümmel), HSE06 and r²SCAN with spin–orbit coupling, all from that structure and any moments, with no further search. Spin–orbit coupling is left out unless it's named. The interpolated bands were cut into sheets at a row of energies, for a thermal mean at 295 K, and Chambers's formula was summed over the electrons' semiclassical orbits on them, without magnetic breakdown. Except in any section on phonons, the scattering isn't calculated. Every state is assumed to have either the same mean free path λ or the same relaxation time, whose size then cancels from the weak-field Hall coefficient. The Hall tensors for assumed scattering in r²SCAN, PBEsol, LAK, HSE06 and r²SCAN with spin–orbit coupling, at 295 and 0 K, and any bands' parts of them, come instead from further runs, in which our own code summed the weak-field limit of Chambers's formula over the sheets' triangles, with no orbits. Those sheets were cut at the usual accuracy.", "definitions": "The Hall tensor R is that of E = (R B) × J, and is negative for electrons. Its mean is a third of its trace. The Hall density is 1/|eR|, from that mean, and counts the carriers only for a single round pocket. ρλ is the resistivity times an equal path, and its mean is that of the mean conductivity. The Hall mobility is the size of the mean R over the mean resistivity, so in an anisotropic metal it mixes directions. It's left out where the anisotropy is extreme, or puts it above the mobility for every choice of axes. The ballistic conductance is per area of the named plane. x lies along a, y in the plane of a and b, and z at right angles to both.", "tests": "Our tests, as shares of a Hall tensor's largest component (or of 0.5e-10 m³/C, if that is more), for assumed scattering: in the main method, finer meshes and sheets moved about 4,000 metals' tensors at 0 K by a median 0.3%, about one in 100 by over 10%, and the worst by 56%. Our own sum over the triangles stands in for the orbits where the usual sheets failed, where ρλ differs over tenfold between directions, or where the tensors at 0 and 295 K lie very far apart. In PBEsol, VASP with BoltzTraP2 repeated 131 cells of up to 8 atoms within a median 2.5% for equal paths and 5% for equal times, though a tenth were over about 20% off, and the worst 73%. The finer settings moved the mean transverse magnetoresistance at 100 T nm by a median 0.3% of itself and up to 20%, where it's over 0.001%. HSE06's k-mesh is twice as coarse as the others', and neither it nor the phonons' meshes were tested.", "lab_check": "Our Hall coefficients missed their lab check, which was fixed beforehand for equal paths. In 15 nonmagnetic compounds at room temperature, two of them silicides and none an aluminide, the main method's differed from the measured ones by a median 59%, with one sign wrong, and 5 of 14 elements' signs were wrong too. For equal times the compounds' differed by 57%, with no sign wrong. With the phonons' own scattering they differed by 39%, with no sign wrong, in the 14 that gave a value. Most of the measurements are of films or were read off figures, and three doubtful ones were left out. Other studies of three of our worst misses, which we looked for only afterwards, differ from those used by up to tenfold and lie nearer to ours, so these figures may overstate our errors up to twofold.", "doubts": ["Dispersion may matter to its structure, and was left out, so any weakly bound layers or chains may lie too far apart.", "Some of these results are doubtful; see the notes after them."], "with_the_phonons'_scattering": "Its phonons weren't calculated, so its stability is unchecked too.", "Hall_coefficient_at_295_K_for_assumed_scattering_1e-10_m3_C": {"r²SCAN": {"equal_mean_free_paths": {"xx": 13.6, "xz": -9.91, "yy": -1.21, "zx": 0.04, "zz": -41.5, "mean": -9.69}, "equal_relaxation_times": {"xx": -1.76, "xz": 42.4, "yy": -3.66, "zx": 0.721, "zz": -59.7, "mean": -21.7}}, "PBEsol": {"equal_mean_free_paths": {"xx": 24.6, "xz": -25.9, "yy": 31.4, "zx": -0.08, "zz": -16.4, "mean": 13.2}, "equal_relaxation_times": {"xx": -38.6, "xz": 26.7, "yy": -30.0, "zx": 0.188, "zz": -41.7, "mean": -36.8}}, "LAK": {"equal_mean_free_paths": {"xx": 48.9, "xz": -5.24, "yy": 37.0, "zx": 0.432, "zz": -73.4, "mean": 4.17}, "equal_relaxation_times": {"xx": 56.8, "xz": 49.4, "yy": 51.5, "zx": 1.97, "zz": -90.0, "mean": 6.12}}, "HSE06": {"equal_mean_free_paths": {"xx": 31.1, "xz": 34.7, "yy": 21.5, "zx": 2.93, "zz": -147.0, "mean": -31.6}, "equal_relaxation_times": {"xx": 48.2, "xz": 102.0, "yy": 35.7, "zx": 5.11, "zz": -143.0, "mean": -19.5}}, "r²SCAN with spin–orbit coupling": {"equal_mean_free_paths": {"xx": 8.5, "xz": -9.81, "yy": -7.57, "zx": 0.03, "zz": -39.2, "mean": -12.8}, "equal_relaxation_times": {"xx": -2.23, "xz": 31.4, "yy": -6.45, "zx": 0.522, "zz": -52.7, "mean": -20.5}}}, "its_mean_for_equal_paths": {"sign": "The methods disagree on its sign.", "range_across_methods_1e-10_m3_C": 44.8, "as_percent_of_their_mean_size": 310.0, "equal_times_give_the_opposite_sign_in": ["PBEsol"]}, "from_that_mean": {"r²SCAN": {"sign": "as of electrons", "Hall_density_1e22_per_cm3": 0.644, "Hall_density_per_atom": 0.16}, "HSE06": {"sign": "as of electrons", "Hall_density_1e22_per_cm3": 0.197, "Hall_density_per_atom": 0.049}, "r²SCAN with spin–orbit coupling": {"sign": "as of electrons", "Hall_density_1e22_per_cm3": 0.49, "Hall_density_per_atom": 0.121}}, "by_band_in_r²SCAN_for_equal_paths": {"about": "The bands near the Fermi level, upwards in energy, but for those with next to no part. Two that a screw axis sticks together on a face of the zone count as one.", "bands": [{"percent_of_the_conductivity": 0.2, "part_of_the_mean_Hall_coefficient_1e-10_m3_C": 1.98}, {"percent_of_the_conductivity": 41.8, "part_of_the_mean_Hall_coefficient_1e-10_m3_C": 39.5}, {"percent_of_the_conductivity": 58.0, "part_of_the_mean_Hall_coefficient_1e-10_m3_C": -51.1}]}, "magnetoresistance": {"about": "The rise of the resistivity in a field, in % and to no finer than 0.001, for equal paths. It depends only on the field times the path. A mean is over fields and currents along x, y and z. These values have no lab check.", "transverse_mean": {"r²SCAN": {"100 T nm": 1.3, "1000 T nm": 97.0}, "PBEsol": {"100 T nm": 1.3, "1000 T nm": 80.0}, "LAK": {"100 T nm": 1.9, "1000 T nm": 140.0}, "HSE06": {"100 T nm": 3.3, "1000 T nm": 210.0}, "r²SCAN with spin–orbit coupling": {"100 T nm": 1.2, "1000 T nm": 93.0}}, "longitudinal_mean": {"r²SCAN": {"100 T nm": 0.35, "1000 T nm": 6.4}, "PBEsol": {"100 T nm": 0.58, "1000 T nm": 12.0}, "LAK": {"100 T nm": 0.25, "1000 T nm": 3.5}, "HSE06": {"100 T nm": 0.17, "1000 T nm": 2.1}, "r²SCAN with spin–orbit coupling": {"100 T nm": 0.38, "1000 T nm": 8.0}}, "in_r²SCAN_at_100_T_nm": {"field along x": {"current along x": 0.014, "current along y": 0.026, "current along z": 0.74}, "field along y": {"current along x": 0.018, "current along y": 0.008, "current along z": 1.2}, "field along z": {"current along x": 2.7, "current along y": 2.8, "current along z": 1.0}}}, "Fermi_surface": {"r²SCAN": {"rho_lambda_1e-16_ohm_m2": {"xx": 76.0, "xz": -18.9, "yy": 79.9, "zx": -18.9, "zz": 7400.0, "mean": 116.0}, "mean_speed_1e5_m_s": 4.59, "ballistic_conductance_1e15_S_m2": {"(001)": 0.0076, "(100)": 0.0788, "(010)": 0.0776, "(110)": 0.0799, "(101)": 0.0409, "(011)": 0.0711, "(111)": 0.0722}}, "PBEsol": {"rho_lambda_1e-16_ohm_m2": {"xx": 58.4, "xz": -20.7, "yy": 62.4, "zx": -20.7, "zz": 8160.0, "mean": 90.2}, "mean_speed_1e5_m_s": 5.04, "ballistic_conductance_1e15_S_m2": {"(001)": 0.00811, "(100)": 0.1, "(010)": 0.0974, "(110)": 0.102, "(101)": 0.0521, "(011)": 0.0894, "(111)": 0.0924}}, "LAK": {"rho_lambda_1e-16_ohm_m2": {"xx": 103.0, "xz": -23.0, "yy": 108.0, "zx": -23.0, "zz": 5280.0, "mean": 156.0}, "mean_speed_1e5_m_s": 3.9, "ballistic_conductance_1e15_S_m2": {"(001)": 0.00739, "(100)": 0.0592, "(010)": 0.0585, "(110)": 0.0595, "(101)": 0.0311, "(011)": 0.0537, "(111)": 0.0538}}, "HSE06": {"rho_lambda_1e-16_ohm_m2": {"xx": 167.0, "xz": -34.9, "yy": 171.0, "zx": -34.9, "zz": 4130.0, "mean": 248.0}, "mean_speed_1e5_m_s": 3.68, "ballistic_conductance_1e15_S_m2": {"(001)": 0.00656, "(100)": 0.037, "(010)": 0.0373, "(110)": 0.0376, "(101)": 0.0199, "(011)": 0.0342, "(111)": 0.0341}}, "r²SCAN with spin–orbit coupling": {"rho_lambda_1e-16_ohm_m2": {"xx": 74.2, "xz": -20.3, "yy": 77.0, "zx": -20.3, "zz": 8690.0, "mean": 113.0}, "mean_speed_1e5_m_s": 4.47, "ballistic_conductance_1e15_S_m2": {"(001)": 0.00714, "(100)": 0.0811, "(010)": 0.0806, "(110)": 0.0827, "(101)": 0.0421, "(011)": 0.0739, "(111)": 0.0746}}}, "at_0_K": {"Hall_coefficient_1e-10_m3_C": {"r²SCAN": {"equal_mean_free_paths": {"xx": 14.8, "xz": -10.8, "yy": -2.89, "zx": 0.027, "zz": -41.7, "mean": -9.91}, "equal_relaxation_times": {"xx": -2.31, "xz": 42.3, "yy": -5.39, "zx": 0.707, "zz": -60.1, "mean": -22.6}}, "PBEsol": {"equal_mean_free_paths": {"xx": 62.2, "xz": -51.0, "yy": 94.7, "zx": -0.164, "zz": -19.6, "mean": 45.8}, "equal_relaxation_times": {"xx": -41.3, "xz": 33.3, "yy": -32.3, "zx": 0.227, "zz": -44.6, "mean": -39.4}}, "LAK": {"equal_mean_free_paths": {"xx": 42.7, "xz": -17.0, "yy": 26.9, "zx": 0.135, "zz": -72.5, "mean": -0.976}, "equal_relaxation_times": {"xx": 55.5, "xz": 48.3, "yy": 49.4, "zx": 2.03, "zz": -91.7, "mean": 4.41}}, "HSE06": {"equal_mean_free_paths": {"xx": 115.0, "xz": -32.5, "yy": 123.0, "zx": 1.81, "zz": -219.0, "mean": 6.16}, "equal_relaxation_times": {"xx": 37.1, "xz": 125.0, "yy": 24.9, "zx": 8.09, "zz": -161.0, "mean": -33.1}}, "r²SCAN with spin–orbit coupling": {"equal_mean_free_paths": {"xx": 11.6, "xz": -10.8, "yy": -6.58, "zx": 0.02, "zz": -39.1, "mean": -11.4}, "equal_relaxation_times": {"xx": -2.98, "xz": 31.8, "yy": -8.18, "zx": 0.511, "zz": -53.0, "mean": -21.4}}}, "largest_change_of_a_component_with_finer_meshes_and_sheets_in_r²SCAN": {"equal_mean_free_paths": {"1e-10_m3_C": 0.15, "percent_of_the_largest_component": 0.4}, "equal_relaxation_times": {"1e-10_m3_C": 0.18, "percent_of_the_largest_component": 0.3}}}, "copper_calculated_likewise": {"Hall_coefficient_at_295_K_1e-10_m3_C": {"with_the_phonons'_scattering": {"r²SCAN": -0.399, "PBEsol": -0.389, "RPBE": -0.477}, "equal_mean_free_paths": {"r²SCAN": -0.357, "PBEsol": -0.358, "LAK": -0.35, "HSE06": -0.375}, "equal_relaxation_times": {"r²SCAN": -0.452, "PBEsol": -0.453, "LAK": -0.444, "HSE06": -0.472}}, "transverse_magnetoresistance_at_100_T_nm_percent": {"r²SCAN": 0.027, "PBEsol": 0.027, "LAK": 0.027, "HSE06": 0.028}}, "structure_in_r²SCAN": {"conventional_cell": {"lengths_A": [12.6151, 3.7204, 8.6594], "angles_deg": [90.0, 102.59, 90.0]}, "primitive_vectors_A": [[6.3075, -1.8602, 0.0], [6.3075, 1.8602, 0.0], [-1.8869, 0.0, 8.4514]], "fractional_sites": [["Au", 0.0374, 0.0374, 0.288], ["Au", 0.9626, 0.9626, 0.712], ["Au", 0.3512, 0.3512, 0.9899], ["Au", 0.6488, 0.6488, 0.0101], ["Se", 0.3286, 0.3286, 0.7025], ["Se", 0.6714, 0.6714, 0.2975], ["Se", 0.4032, 0.4032, 0.278], ["Se", 0.5968, 0.5968, 0.722]]}, "notes_on_the_results": {"doubts": ["In LAK and HSE06 its Fermi surface is small, so a slight shift of its bands or slight doping could change these values greatly.", "For a field along at least one axis, the Hall coefficient's sign depends on the scattering.", "In r²SCAN its bands' parts of the mean Hall coefficient for equal paths nearly cancel, so unequal scattering could change even its sign.", "In r²SCAN its ρλ differs 97-fold between directions, so a polycrystal's Hall coefficient can lie far from this mean.", "In r²SCAN, PBEsol, LAK, HSE06 and r²SCAN with spin–orbit coupling it conducts so poorly in some direction that the Hall components with the current or the Hall voltage along it, and so their mean, may be numerically unsure.", "In HSE06 the Hall tensor's terms change sharply with energy, which our row of energies may not resolve, so at 295 K it may be 10% off or more."]}, "run_times": ["r²SCAN relaxation of the crystal, with a search for lower electronic states, in our DFT code (8 atoms): 732 s on 32 vCPUs (Intel Xeon).", "r²SCAN Fermi sheets at 295 K, with their orbits in a magnetic field, in our DFT code (8 atoms): 66 s on 16 vCPUs (Intel Xeon).", "r²SCAN Fermi sheets at 0 K, with their orbits in a magnetic field, in our DFT code, 2 runs (8 atoms): 94 to 98 s each on 16 vCPUs (AMD EPYC, Intel Xeon).", "PBEsol Fermi sheets at 295 K, with their orbits in a magnetic field, in our DFT code (8 atoms): 50 s on 16 vCPUs (AMD EPYC).", "PBEsol Fermi sheets at 0 K, with their orbits in a magnetic field, in our DFT code (8 atoms): 32 s on 16 vCPUs (AMD EPYC).", "LAK Fermi sheets at 295 K, with their orbits in a magnetic field, in our DFT code (8 atoms): 75 s on 16 vCPUs (AMD EPYC).", "LAK Fermi sheets at 0 K, with their orbits in a magnetic field, in our DFT code (8 atoms): 50 s on 16 vCPUs (AMD EPYC).", "HSE06 Fermi sheets at 295 K, with their orbits in a magnetic field, in our DFT code (8 atoms): 386 s on 16 vCPUs (Intel Xeon).", "HSE06 Fermi sheets at 0 K, with their orbits in a magnetic field, in our DFT code (8 atoms): 129 s on 16 vCPUs (AMD EPYC).", "r²SCAN with spin–orbit coupling Fermi sheets at 295 K, with their orbits in a magnetic field, in our DFT code (8 atoms): 272 s on 16 vCPUs (Intel Xeon).", "r²SCAN with spin–orbit coupling Fermi sheets at 0 K, with their orbits in a magnetic field, in our DFT code (8 atoms): 172 s on 16 vCPUs (AMD EPYC).", "r²SCAN Fermi sheets at 295 K, for the sum over their triangles, in our DFT code (8 atoms): 133 s on 16 vCPUs (AMD EPYC).", "PBEsol Fermi sheets at 295 K, for the sum over their triangles, in our DFT code (8 atoms): 107 s on 16 vCPUs (AMD EPYC).", "LAK Fermi sheets at 295 K, for the sum over their triangles, in our DFT code (8 atoms): 472 s on 16 vCPUs (AMD EPYC).", "HSE06 Fermi sheets at 295 K, for the sum over their triangles, in our DFT code (8 atoms): 385 s on 16 vCPUs (AMD EPYC).", "r²SCAN with spin–orbit coupling Fermi sheets at 295 K, for the sum over their triangles, in our DFT code, in which at least one calculation stopped for want of memory (8 atoms): 419 s on 16 vCPUs (Intel Xeon).", "r²SCAN with spin–orbit coupling Fermi sheets at 295 K, for the sum over their triangles, in our DFT code (8 atoms): 426 s on 32 vCPUs (Intel Xeon).", "r²SCAN Fermi sheets at 0 K, for the sum over their triangles, in our DFT code (8 atoms): 161 s on 16 vCPUs (Intel Xeon)."]}